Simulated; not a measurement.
{"formula": "Sr2MgAl", "space_group": "P4/mmm", "property": "plasma frequency and Fermi velocity", "method": {"name": "r²SCAN", "program": "The DFT code and BoltzTraP2 26.3.1", "known_error": "In our tests on 28 metals, its plasma frequencies missed the measured ones by 13% in the median and were mostly too high, most of all in the magnets Fe and FeSn, at 1.7 and 2.6 times the measured."}, "notes": ["BoltzTraP2 interpolated the bands from 369 irreducible k-points. The sums over the Fermi surface are at 300 K, without spin–orbit coupling. The plasma frequency is Drude's, unscreened. All electrons are taken to have one mean free path λ, which isn't calculated. Correlations that make electrons heavier are left out."], "structure": {"cell": {"a": 4.023, "c": 8.325}, "sites": [["Sr", "2g", 0, 0, 0.2691], ["Mg", "1c", 0.5, 0.5, 0], ["Al", "1d", 0.5, 0.5, 0.5]], "relaxed_in": "r²SCAN", "starting_structure": "a calculated one from the Alexandria database"}, "values": {"plasma_frequency_eV": 4.13, "rms_fermi_velocity_1e5_m_per_s": 5.71, "resistivity_times_mean_free_path_1e-16_ohm_m2": 18.2, "lowest_plasma_frequency_eV": 3.58, "highest_plasma_frequency_eV": 4.39, "resistivity_times_mean_free_path_along_best_axis_1e-16_ohm_m2": 15.9, "resistivity_times_mean_free_path_along_worst_axis_1e-16_ohm_m2": 26.0}, "ground_state": {"method": "r²SCAN", "program": "dft", "energy_above_hull_meV_per_atom": 87, "magnetic_order": "none"}, "notes_on_the_results": {"notes": ["The plasma frequency is 4.39 eV in the ab plane and 3.58 along c, with a root mean square of 4.13. On their own k-mesh, these sums have 0.68 states per eV and atom at the Fermi level.", "The resistivity times λ is 15.9 × 10⁻¹⁶ Ω m² in the ab plane and 26.0 along c, with a harmonic mean of 18.2.", "The remaining notes are on the crystal's structure and ground state.", "Another structure of this formula, one built by analogy with a form of Sr₂MgTl, in space group Fm-3m, lies 5 meV per atom below the crystal."]}, "run_times": {"this_property": ["r²SCAN single point with band energies, 5 runs (4 atoms, 384 k-points): from 14 s to 46 s (both of those: bands at 320 k-points) on 4 vCPUs (Intel Xeon), summing to 2.0 min.", "BoltzTraP2, band interpolation and Boltzmann transport, 3 runs (4 atoms, 5 bands): from 7 s (65 irreducible k-points) to 9 s (160 irreducible k-points) on 4 vCPUs (Intel Xeon), summing to 24 s.", "Together these used 9.8 vCPU-minutes."]}}